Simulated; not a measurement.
{"material": "amorphous Si₇₃Mg₂₇ oxynitride with 23% N", "family": "silicate glasses and oxynitrides", "design": {"base": "Si", "second": "Mg", "second_percent": 27, "third": null, "third_percent": 0, "fourth": null, "fourth_percent": 0, "nitrogen": 23}, "nominal_atomic_percent": {"Mg": 10.58, "N": 13.99, "O": 46.82, "Si": 28.61}, "method": "One cell of this glass, which learned potentials quenched from the melt and DFT then relaxed. One cell's values scatter about the glass's. Springs kept the hot anions from pairing. So fast a quench leaves more disorder than a real glass has, and the composition may really crystallise or unmix. VASP then calculated the cells in r²SCAN+rVV10 at one k-point, without spin. A cell counts as relaxed if no force is over 0.15 eV/Å. A learned potential proposes how the ions follow a strain or a field, and directions in which it slides are pinned. That can leave one cell's modulus a fifth too high. The moduli are Voigt's averages, an upper bound. Neighbours are counted within 1.32 times the cation's usual distance to its three nearest anions, and their means are over the cations. The mean bond length averages each kind of bond's median. The formation energy is from the elements' crystals and molecules, whose runs had their own cutoff and k-meshes, with no correction. The electrons' responses are plain r²SCAN's. The spectrum is of independent electrons on a finer mesh, with the empty bands raised by HSE06's shift. Tauc's line is fitted where α is 30,000 to 200,000 per cm, and no gap is given where it ends well below the cells' lowest transitions. The index is at 633 nm, from ε∞ in a finite field, with that spectrum's dispersion.", "check_against_measurements": {"summary": "Against measurements on dense films and bulk glasses of oxides and oxynitrides, this method's mean error, and its root-mean-square error in a change, were: density 1% low and 5% (45 cases); Young's modulus 18% low and 21% (29 cases); index 1% high and 3% (34 cases); dielectric constant κ 3% low and 37% (76 cases); Tauc gap 13% low and 23% (31 cases, and 1 with no value). Over amorphous materials of all sorts, they were 1% high and 2% for 50 bond lengths, and 1% high and 13% for 53 coordination numbers. No formation energy or thermal conductivity was compared.", "properties": {"density": {"bar": "met", "least_change_taken_as_resolved": "12%"}, "Young's modulus": {"bar": "missed, with an error in a change of 21% (23% among films), against a bar of 11% and 64% for predicting no change", "least_change_taken_as_resolved": "26%"}, "refractive index": {"bar": "missed, with an error in a change of 4.1% among films, against a bar of 3.5% and 19% for predicting no change", "least_change_taken_as_resolved": "7%"}, "dielectric constant κ": {"bar": "missed, with an error in a change of 37% (45% among films), against a bar of 15% and 90% for predicting no change", "least_change_taken_as_resolved": "45%"}, "Tauc gap": {"bar": "missed, with an error in a change of 23%, against a bar of 9% and 39% for predicting no change", "least_change_taken_as_resolved": "26%"}, "mean bond length": {"bar": "missed, with an error in a change of 2.7% among films, against a bar of 2% and 22% for predicting no change", "least_change_taken_as_resolved": "4%"}, "mean coordination number": {"bar": "missed, with an error in a change of 13% (15% among films), against a bar of 10% and 69% for predicting no change", "least_change_taken_as_resolved": "17%"}}}, "atoms_in_the_cell": {"Mg": 11, "N": 14, "O": 46, "Si": 28}, "density_g_per_cm3": 2.793, "youngs_modulus_gpa": 111.349, "mean_coordination": 4.154, "mean_bond_length_angstrom": 1.786, "formation_energy_ev_per_atom": -2.494, "bulk_modulus_gpa": 82.626, "shear_modulus_gpa": 43.653, "failures": [], "structure_from_the_learned_potential": {"cubic_cell_side_angstrom": 10.599, "positions_angstrom": {"Mg": [[9.858, 4.744, 9.002], [7.524, 8.752, 5.004], [5.46, 0.734, 10.506], [1.23, 2.245, 8.444], [0.965, 4.751, 6.486], [0.102, 7.701, 4.744], [1.87, 7.426, 7.963], [5.33, 3.372, 1.827], [7.847, 5.101, 1.321], [4.261, 5.649, 5.544], [4.497, 2.499, 7.287]], "N": [[0.424, 10.299, 2.273], [4.774, 1.517, 5.56], [6.728, 7.029, 2.377], [1.826, 0.715, 10.429], [10.576, 7.708, 1.165], [1.641, 8.013, 3.394], [5.602, 7.324, 10.465], [7.136, 2.529, 4.821], [6.221, 4.488, 10.595], [8.477, 8.779, 6.852], [9.269, 5.91, 10.558], [5.986, 9.738, 1.526], [2.245, 1.977, 4.503], [1.299, 5.427, 8.414]], "O": [[2.262, 3.312, 9.843], [1.335, 4.316, 3.263], [8.643, 1.016, 3.02], [4.56, 0.951, 2.929], [1.536, 0.065, 6.378], [7.731, 4.165, 8.364], [2.289, 8.872, 0.759], [6.459, 10.379, 4.249], [9.528, 3.357, 3.912], [9.944, 8.189, 9.105], [7.03, 0.414, 6.677], [10.387, 0.797, 4.776], [5.619, 2.383, 8.828], [4.381, 7.637, 7.96], [4.167, 9.176, 3.677], [7.626, 5.095, 5.91], [5.3, 4.167, 6.388], [7.382, 3.36, 2.298], [1.37, 5.328, 0.603], [10.021, 2.711, 9.062], [4.103, 6.627, 3.742], [3.946, 3.321, 3.466], [4.217, 10.098, 9.86], [6.509, 9.224, 8.62], [5.808, 7.96, 5.705], [8.607, 0.332, 8.73], [2.166, 9.38, 8.579], [4.065, 9.881, 6.761], [2.651, 4.594, 5.47], [0.413, 7.77, 6.708], [9.812, 5.375, 2.383], [3.675, 5.526, 9.869], [8.007, 8.422, 0.342], [9.297, 9.083, 4.034], [7.666, 2.276, 10.224], [6.639, 6.567, 8.09], [2.973, 1.408, 7.973], [3.18, 7.664, 5.717], [5.918, 4.996, 4.045], [4.176, 2.198, 0.7], [9.767, 1.039, 0.416], [9.169, 6.163, 7.631], [0.718, 2.675, 6.555], [1.423, 2.286, 1.565], [10.499, 5.65, 4.987], [4.673, 5.374, 1.713]], "Si": [[4.502, 8.372, 6.478], [2.7, 9.868, 10.135], [2.471, 3.654, 4.162], [0.625, 0.9, 1.084], [10.579, 6.004, 1.069], [5.337, 10.109, 2.994], [3.906, 1.744, 4.19], [2.747, 10.515, 7.441], [9.355, 7.657, 10.533], [2.611, 2.171, 0.4], [1.115, 8.722, 1.939], [5.462, 6.141, 2.956], [6.352, 1.056, 5.356], [10.422, 4.676, 3.72], [9.037, 1.584, 9.688], [2.145, 4.975, 9.778], [3.164, 7.958, 4.011], [6.55, 8.196, 1.111], [9.805, 10.542, 3.522], [6.704, 3.378, 9.447], [5.061, 5.696, 0.114], [6.5, 4.074, 5.298], [9.626, 7.809, 7.533], [1.04, 1.413, 5.567], [7.669, 5.531, 7.462], [7.714, 9.972, 7.738], [8.197, 2.538, 3.437], [5.801, 7.765, 8.84]]}}, "structure_relaxed_by_dft": {"cubic_cell_side_angstrom": 10.569, "positions_angstrom": {"Mg": [[9.836, 4.728, 8.97], [7.502, 8.712, 4.98], [5.451, 0.719, 10.476], [1.233, 2.272, 8.393], [0.938, 4.756, 6.451], [0.087, 7.68, 4.731], [1.925, 7.387, 7.891], [5.31, 3.367, 1.821], [7.818, 5.106, 1.325], [4.259, 5.625, 5.539], [4.489, 2.49, 7.287]], "N": [[0.433, 10.265, 2.281], [4.746, 1.512, 5.55], [6.719, 7.007, 2.373], [1.832, 0.697, 10.411], [10.534, 7.686, 1.171], [1.626, 7.971, 3.391], [5.578, 7.313, 10.448], [7.114, 2.516, 4.81], [6.199, 4.477, 10.569], [8.474, 8.757, 6.821], [9.228, 5.903, 10.516], [5.959, 9.716, 1.52], [2.22, 1.98, 4.464], [1.303, 5.396, 8.374]], "O": [[2.267, 3.297, 9.807], [1.325, 4.335, 3.24], [8.607, 1.002, 2.996], [4.55, 0.962, 2.92], [1.544, 0.069, 6.345], [7.718, 4.147, 8.34], [2.292, 8.829, 0.763], [6.436, 10.338, 4.245], [9.511, 3.327, 3.893], [9.93, 8.186, 9.081], [7.006, 0.418, 6.665], [10.33, 0.78, 4.773], [5.618, 2.349, 8.818], [4.36, 7.607, 7.941], [4.138, 9.158, 3.669], [7.616, 5.083, 5.894], [5.292, 4.151, 6.399], [7.354, 3.357, 2.293], [1.355, 5.298, 0.597], [10.011, 2.706, 9.043], [4.092, 6.61, 3.748], [3.932, 3.328, 3.448], [4.216, 10.05, 9.814], [6.494, 9.202, 8.589], [5.794, 7.913, 5.684], [8.594, 0.333, 8.704], [2.158, 9.345, 8.544], [4.07, 9.857, 6.745], [2.634, 4.595, 5.453], [0.438, 7.734, 6.681], [9.754, 5.348, 2.364], [3.662, 5.518, 9.844], [7.978, 8.419, 0.331], [9.259, 9.035, 4.006], [7.668, 2.288, 10.216], [6.617, 6.545, 8.082], [2.961, 1.414, 7.958], [3.161, 7.644, 5.715], [5.897, 4.984, 4.054], [4.172, 2.184, 0.696], [9.745, 1.017, 0.419], [9.155, 6.152, 7.612], [0.703, 2.679, 6.517], [1.411, 2.296, 1.555], [10.435, 5.643, 4.965], [4.654, 5.365, 1.717]], "Si": [[4.495, 8.347, 6.462], [2.698, 9.822, 10.103], [2.455, 3.659, 4.138], [0.63, 0.894, 1.092], [10.534, 5.985, 1.057], [5.316, 10.087, 2.988], [3.885, 1.75, 4.178], [2.746, 10.488, 7.42], [9.325, 7.649, 10.502], [2.607, 2.158, 0.394], [1.113, 8.687, 1.938], [5.449, 6.127, 2.958], [6.323, 1.052, 5.347], [10.373, 4.663, 3.699], [9.022, 1.58, 9.665], [2.138, 4.956, 9.746], [3.147, 7.933, 4.009], [6.535, 8.18, 1.116], [9.767, 10.499, 3.506], [6.693, 3.367, 9.43], [5.046, 5.687, 0.12], [6.487, 4.056, 5.294], [9.624, 7.795, 7.513], [1.026, 1.41, 5.535], [7.655, 5.521, 7.446], [7.704, 9.944, 7.709], [8.167, 2.521, 3.426], [5.783, 7.75, 8.826]]}}, "run_times": ["melt and quench on the learned potential PET-MAD-S 1.6 (with VASP's single points, to correct its pressure), 6 runs (99 to 102 atoms): 2,831 to 7,971 s each on 4 vCPUs (AMD EPYC, Intel Xeon).", "r²SCAN+rVV10 relaxation in VASP, 6 runs (99 to 102 atoms): 210 to 701 s each on 16 vCPUs (AMD EPYC, Intel Xeon).", "r²SCAN response to a field in VASP, 4 runs (99 to 102 atoms): 970 to 1,853 s each on 16 vCPUs (AMD EPYC).", "r²SCAN+rVV10 force constants in VASP, 4 runs (99 to 102 atoms): 534 to 832 s each on 16 vCPUs (AMD EPYC).", "r²SCAN+rVV10 elastic constants in VASP, 6 runs (99 to 102 atoms): 567 to 904 s each on 16 vCPUs (AMD EPYC, Intel Xeon).", "HSE06 levels in VASP, 4 runs (99 to 102 atoms): 84 to 164 s each on 16 vCPUs (AMD EPYC, Intel Xeon).", "r²SCAN optical spectrum in VASP, 4 runs (99 to 102 atoms): 337 to 679 s each on 16 vCPUs (AMD EPYC, Intel Xeon).", "r²SCAN response to a field in VASP (again, by damped steps, as the Born charges had missed their sum rule) (100 atoms): 1,496 s on 16 vCPUs (AMD EPYC)."]}